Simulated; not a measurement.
{"material": "amorphous SiO₂/largely crystalline HfO₂ with an oxide layer of 50% Dy and 50% Ra, at 3.6×10¹⁴ cations/cm²", "family": "thinner and thicker dipole layers between amorphous silica and largely crystalline hafnia", "design": {"dopant": "Ra", "codopant": "Dy", "share": 50, "cations": 4}, "added_cations_1e14_per_cm2": {"Dy": 1.81, "Ra": 1.81}, "method": "Learned potentials made this structure. NEP89 quenched the two films, and PET-MAD relaxed them, and then, with every mass set to 25 u, melted the middle of the stack at 5000 K, held it at 3200 K for 4.5 ps, cooled it to 1400 K in 9 ps and then to 100 K, and relaxed it. r²SCAN in our DFT code at 500 eV (PAW, Γ point, dipole correction) then relaxed it for up to 12 steps, towards 0.12 eV/Å. Atoms tagged 0 stayed where the potentials put them, and those tagged 2 moved as one body. The undoped stacks' and crystalline oxides' values were calculated beforehand in our DFT code, with the same PAW files. A threshold shift is the vacuum step of a blank, which is the same stack with a layer of HfO₂, less this stack's. The learned potential is poor for open 4f shells, so it melted Y in place of Dy, and only the DFT relaxation tells the two apart. There Dy is trivalent, with its 4f electrons held in the core, so their levels are left out of the gap. The blank's layer has as many cations as this one. What HSE06 adds to the blank is taken from a blank with eight. No cell was tested for whether bonds still join the silica to the hafnia.", "check_against_measurements": "At this dose the method failed its check. With La, Al and Y, mean shifts from the blank were 0.165 V off, where predicting no shift gives 0.166, though the three came out in the measured order. From the stack with no layer, which wasn't the check's zero, they were 0.05 V off. The measured values were interpolated or scaled from other doses, and the other elements and quantities are unchecked at this one. Measured with Dy alone, in other stacks: about −0.25 V from a 1 nm cap, of which an unknown share reached the interface (Van Elshocht et al., Journal of Vacuum Science and Technology B 27, 209, 2009). No measured shift was compared for Ra.", "limits": "There is no silicon channel, gate metal or fixed charge, and the layer was put at the interface by hand. The potentials have no explicit long-range electrostatics. PET-MAD's energies favour large dipoles more than r²SCAN's do, so it probably exaggerates differences between layers. The slab's free faces can set its gap. The melt's height is fixed by an assumed volume for each oxide, which the added thickness mostly repeats.", "note": "This is one small glass. Its step scatters from glass to glass by 0.6 to 1.2 V, depending on the layer, so only the mean of many is a prediction. A state's shares are as our DFT code divides it among the atoms, and another division would give other shares.", "caution": "Some of these results are doubtful; see the notes after them.", "zero_of_the_shifts": "The blank only adds HfO₂ to HfO₂, which should shift nothing, yet its vacuum step lies 0.21 ± 0.05 V from that of the stack with no layer, for an unknown cause. So the zero of these shifts is unsure by about that much, and those from the blank were mostly more negative than the measured ones.", "threshold_shift_of_all_cells_V": {"mean": -0.518, "standard_error": 0.079, "cells": 128, "mean_from_the_stack_with_no_layer": -0.305}, "r2SCAN": {"vacuum_step_hafnia_less_silica_eV": -0.506, "slab_gap_eV": 3.496, "highest_filled_state_shares": {"Si": 0.0, "O": 0.94, "Hf": 0.05, "Dy": 0.0, "Ra": 0.01}, "lowest_empty_state_shares": {"Si": 0.04, "O": 0.54, "Hf": 0.36, "Dy": 0.03, "Ra": 0.03}, "threshold_shift_V": -0.656, "largest_force_left_eV_per_angstrom": 0.294, "dopants": {"Dy": {"effective_coordination_number": 5.37, "oxygen_bond_angstrom": 2.249, "share_of_its_oxygens_on_Si": 0.5, "share_of_its_oxygens_on_Hf": 0.6}, "Ra": {"effective_coordination_number": 5.84, "oxygen_bond_angstrom": 2.791, "share_of_its_oxygens_on_Si": 0.17, "share_of_its_oxygens_on_Hf": 1.0}}, "Si_O_Si_bridges": 45, "oxygens_on_one_Si": 6, "O_O_bonds": 0}, "structure_from_the_learned_potentials": {"cell_angstrom": [10.5, 10.5, 28.0], "elements": "Si Si O O Si O O Si O Si Si Si O O O O Si Si O O O O Si O O O O O Si O Si O O O O O Si O Si O Si O O O O O O O O O Si O Si Si Si Si O Si O O O O O Si Si O O O O O O Si O Hf O Hf O O O O O O O O O Hf O Hf Hf O O O O O O Hf Hf O Hf Hf O O O O O O Hf Hf O Hf Hf Hf O O Hf O Hf O O Hf O Hf O O Hf Hf O Hf O O O O O O Hf O O O O Hf O Hf O O O O Dy O Ra O O Dy Ra", "tags": "011000010001101000101101010110100101011010111000000101110001111011010101222121111121211212211212111121122221112122212222222212112221112211221111111111111", "positions_angstrom": [[4.136, 7.156, 6.263], [6.012, 8.789, 11.078], [5.518, 3.2, 14.922], [8.192, 3.64, 8.581], [0.783, 10.255, 5.915], [3.46, 0.611, 8.947], [5.888, 6.121, 8.481], [3.005, 4.503, 12.551], [10.328, 5.417, 7.859], [1.398, 2.364, 6.408], [1.23, 7.497, 5.834], [7.293, 6.84, 12.659], [0.444, 8.338, 14.177], [1.045, 3.868, 5.984], [2.551, 2.839, 9.832], [9.166, 0.664, 8.78], [3.33, 0.616, 7.339], [4.938, 7.411, 8.878], [7.995, 6.72, 11.206], [4.761, 0.127, 6.8], [5.433, 1.826, 12.822], [6.35, 8.177, 12.579], [5.347, 4.935, 7.459], [3.269, 0.962, 11.513], [4.253, 4.158, 8.368], [6.606, 5.549, 13.252], [7.31, 9.97, 7.016], [0.644, 5.723, 15.429], [8.7, 8.042, 10.525], [4.71, 5.647, 6.143], [8.801, 3.627, 10.146], [0.608, 2.029, 7.789], [0.932, 1.259, 5.279], [1.067, 0.581, 9.979], [3.703, 7.352, 7.821], [3.986, 4.558, 11.208], [5.804, 9.42, 7.084], [5.104, 2.388, 10.263], [0.563, 5.495, 11.146], [8.168, 1.87, 6.634], [10.478, 1.47, 9.168], [9.794, 10.191, 6.511], [5.932, 9.363, 15.705], [5.521, 10.304, 11.188], [9.664, 8.702, 11.691], [0.265, 6.257, 5.39], [1.03, 7.616, 7.463], [5.348, 8.243, 6.016], [2.071, 10.156, 6.933], [5.714, 8.797, 8.588], [7.937, 3.423, 7.007], [10.053, 2.593, 10.191], [8.584, 0.428, 7.258], [2.524, 1.23, 10.102], [4.012, 3.57, 9.881], [10.08, 7.799, 12.962], [6.418, 3.913, 6.831], [10.377, 4.962, 6.297], [2.784, 7.264, 5.406], [4.929, 7.665, 10.498], [0.343, 6.495, 12.411], [9.678, 4.966, 10.544], [8.571, 4.157, 14.802], [0.256, 6.779, 8.628], [4.877, 1.239, 11.396], [7.45, 9.009, 10.317], [2.973, 2.084, 6.71], [9.514, 7.669, 9.196], [0.846, 8.879, 5.063], [1.201, 6.36, 9.905], [8.918, 4.305, 6.052], [4.441, 2.255, 14.108], [3.514, 0.366, 22.872], [10.134, 7.364, 21.409], [6.0, 2.115, 21.109], [8.472, 5.652, 18.948], [5.998, 5.614, 21.116], [4.624, 7.216, 18.863], [7.544, 3.894, 18.668], [4.821, 3.685, 19.256], [3.211, 5.662, 13.692], [1.532, 4.427, 11.874], [0.749, 9.112, 21.117], [9.467, 5.658, 17.265], [0.746, 5.615, 21.122], [8.968, 5.887, 15.358], [10.289, 2.769, 17.094], [2.221, 2.115, 22.501], [4.019, 9.387, 14.998], [8.762, 3.863, 22.878], [8.723, 2.12, 20.913], [3.221, 8.366, 13.595], [9.595, 0.388, 19.21], [3.476, 2.121, 20.917], [4.28, 7.355, 15.87], [10.134, 3.864, 21.406], [5.883, 3.215, 17.536], [1.902, 0.706, 17.974], [3.315, 1.775, 18.75], [9.047, 2.325, 18.61], [5.999, 9.113, 21.114], [6.851, 9.505, 18.013], [10.091, 4.079, 19.26], [3.474, 9.112, 20.92], [3.512, 3.864, 22.875], [8.72, 5.613, 20.921], [2.22, 5.613, 22.506], [0.756, 4.595, 17.437], [4.988, 4.986, 17.071], [8.668, 9.051, 18.769], [2.22, 9.113, 22.504], [7.494, 0.083, 16.197], [8.762, 0.367, 22.868], [8.761, 7.364, 22.879], [7.469, 9.112, 22.502], [9.896, 7.458, 19.28], [10.137, 0.364, 21.4], [6.321, 3.863, 22.927], [3.471, 5.613, 20.919], [7.471, 2.115, 22.498], [3.511, 7.363, 22.874], [4.887, 0.365, 21.403], [6.324, 0.366, 22.927], [1.071, 3.862, 22.933], [3.687, 5.366, 18.63], [7.469, 5.613, 22.504], [2.078, 6.158, 17.734], [2.082, 7.204, 14.819], [1.074, 0.365, 22.927], [1.071, 7.366, 22.937], [6.321, 7.365, 22.93], [4.51, 1.947, 17.17], [9.159, 9.64, 16.813], [4.503, 0.362, 19.393], [4.883, 3.864, 21.402], [8.723, 9.11, 20.919], [7.072, 6.584, 16.012], [2.347, 3.716, 18.324], [0.749, 2.116, 21.114], [4.884, 7.362, 21.403], [7.474, 1.753, 17.364], [5.942, 7.791, 17.312], [7.358, 7.225, 18.69], [2.318, 8.956, 15.973], [3.81, 0.895, 14.679], [7.824, 3.266, 11.354], [7.492, 2.87, 13.463], [3.251, 3.142, 13.437], [0.684, 0.697, 15.66], [8.645, 7.218, 13.647], [8.042, 1.037, 14.57], [5.219, 5.594, 14.942], [2.168, 8.754, 18.668]]}, "structure_after_r2SCAN": {"cell_angstrom": [10.5, 10.5, 28.0], "elements": "Si Si O O Si O O Si O Si Si Si O O O O Si Si O O O O Si O O O O O Si O Si O O O O O Si O Si O Si O O O O O O O O O Si O Si Si Si Si O Si O O O O O Si Si O O O O O O Si O Hf O Hf O O O O O O O O O Hf O Hf Hf O O O O O O Hf Hf O Hf Hf O O O O O O Hf Hf O Hf Hf Hf O O Hf O Hf O O Hf O Hf O O Hf Hf O Hf O O O O O O Hf O O O O Hf O Hf O O O O Dy O Ra O O Dy Ra", "tags": "011000010001101000101101010110100101011010111000000101110001111011010101222121111121211212211212111121122221112122212222222212112221112211221111111111111", "positions_angstrom": [[4.136, 7.156, 6.263], [5.985, 8.843, 11.036], [5.399, 3.394, 14.826], [8.192, 3.64, 8.581], [0.783, 10.255, 5.915], [3.46, 0.611, 8.947], [5.888, 6.121, 8.481], [2.942, 4.594, 12.513], [10.328, 5.417, 7.859], [1.398, 2.364, 6.408], [1.23, 7.497, 5.834], [7.254, 6.837, 12.47], [0.261, 8.372, 14.2], [1.045, 3.868, 5.984], [2.534, 2.85, 9.811], [9.166, 0.664, 8.78], [3.33, 0.616, 7.339], [4.938, 7.411, 8.878], [7.928, 6.778, 11.006], [4.761, 0.127, 6.8], [5.37, 1.902, 12.834], [6.323, 8.183, 12.508], [5.347, 4.935, 7.459], [3.237, 0.985, 11.513], [4.253, 4.158, 8.368], [6.55, 5.538, 13.013], [7.31, 9.97, 7.016], [0.428, 5.702, 15.142], [8.674, 8.126, 10.436], [4.71, 5.647, 6.143], [8.797, 3.675, 10.134], [0.608, 2.029, 7.789], [0.932, 1.259, 5.279], [1.053, 0.604, 9.985], [3.703, 7.352, 7.821], [3.93, 4.634, 11.165], [5.804, 9.42, 7.084], [5.071, 2.423, 10.28], [0.553, 5.554, 11.109], [8.168, 1.87, 6.634], [10.466, 1.49, 9.175], [9.794, 10.191, 6.511], [5.792, 9.647, 15.483], [5.476, 10.344, 11.21], [9.627, 8.773, 11.611], [0.265, 6.257, 5.39], [1.03, 7.616, 7.463], [5.348, 8.243, 6.016], [2.071, 10.156, 6.933], [5.714, 8.797, 8.588], [7.937, 3.423, 7.007], [10.041, 2.63, 10.178], [8.584, 0.428, 7.258], [2.516, 1.244, 10.095], [3.984, 3.6, 9.885], [10.05, 7.865, 12.883], [6.418, 3.913, 6.831], [10.377, 4.962, 6.297], [2.784, 7.264, 5.406], [4.898, 7.7, 10.48], [0.357, 6.612, 12.304], [9.67, 5.02, 10.507], [8.156, 4.391, 14.96], [0.256, 6.779, 8.628], [4.844, 1.284, 11.422], [7.424, 9.112, 10.279], [2.973, 2.084, 6.71], [9.523, 7.72, 9.133], [0.846, 8.879, 5.063], [1.23, 6.371, 9.86], [8.918, 4.305, 6.052], [4.333, 2.379, 14.085], [3.289, 0.779, 22.655], [9.909, 7.777, 21.191], [5.775, 2.527, 20.891], [8.343, 6.02, 18.722], [5.773, 6.026, 20.898], [4.413, 7.574, 18.602], [7.397, 4.286, 18.365], [4.66, 4.112, 19.03], [3.159, 5.74, 13.646], [1.473, 4.466, 11.844], [0.524, 9.525, 20.899], [9.474, 6.149, 17.114], [0.522, 6.028, 20.904], [8.815, 6.115, 15.242], [10.127, 3.079, 16.862], [1.996, 2.528, 22.283], [3.844, 9.49, 14.77], [8.538, 4.276, 22.66], [8.498, 2.532, 20.695], [2.994, 8.387, 13.472], [9.359, 0.778, 19.009], [3.251, 2.534, 20.699], [4.253, 7.596, 15.647], [9.909, 4.277, 21.188], [5.71, 3.508, 17.322], [1.663, 1.085, 17.824], [3.063, 2.167, 18.561], [8.854, 2.683, 18.38], [5.774, 9.526, 20.896], [6.646, 9.855, 17.829], [9.894, 4.432, 19.033], [3.25, 9.525, 20.702], [3.287, 4.276, 22.657], [8.496, 6.026, 20.703], [1.995, 6.026, 22.288], [0.569, 4.835, 17.159], [4.909, 5.318, 16.838], [8.463, 9.42, 18.581], [1.995, 9.525, 22.286], [7.322, 0.37, 16.014], [8.538, 0.78, 22.65], [8.536, 7.777, 22.661], [7.244, 9.525, 22.284], [9.712, 7.851, 19.088], [9.912, 0.777, 21.182], [6.096, 4.276, 22.709], [3.246, 6.026, 20.701], [7.246, 2.528, 22.28], [3.286, 7.776, 22.656], [4.662, 0.778, 21.185], [6.099, 0.779, 22.709], [0.846, 4.275, 22.715], [3.56, 5.725, 18.306], [7.244, 6.026, 22.286], [2.108, 6.425, 16.96], [1.96, 7.245, 14.908], [0.849, 0.778, 22.709], [0.846, 7.779, 22.719], [6.096, 7.777, 22.712], [4.179, 2.429, 16.942], [8.966, 9.941, 16.629], [4.31, 0.801, 19.161], [4.658, 4.276, 21.184], [8.498, 9.523, 20.701], [6.978, 6.928, 15.797], [2.13, 4.197, 18.262], [0.524, 2.529, 20.896], [4.659, 7.775, 21.185], [7.261, 2.048, 17.184], [5.804, 8.12, 17.095], [7.184, 7.562, 18.472], [2.211, 9.146, 15.83], [3.662, 1.03, 14.605], [7.792, 3.357, 11.31], [7.341, 3.112, 13.422], [3.16, 3.217, 13.348], [0.537, 0.868, 15.419], [8.59, 7.205, 13.427], [7.988, 1.309, 14.426], [5.194, 5.844, 14.741], [1.937, 9.116, 18.476]]}, "notes_on_the_results": {"known_limit": "Where our DFT code holds a lanthanide's 4f shell in the core, it uses pslibrary's PAW files with an added f projector. That projector was set by agreement with VASP, so a repeat in VASP isn't wholly independent. "}, "run_times": ["melt and quench of 2 cells with the learned potential PET-MAD, 64 runs (153 atoms): 2,595 to 5,361 s each on 4 vCPUs (AMD EPYC, Intel Xeon).", "r²SCAN relaxation in our DFT code, 128 runs (153 atoms): 208 to 2,687 s each on 16 vCPUs (AMD EPYC, Intel Xeon).", "HSE06 single point in our DFT code, 4 runs (153 atoms): 413 to 945 s each on 16 vCPUs (AMD EPYC, Intel Xeon)."]}